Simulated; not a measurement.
{"formula": "Mg2Sn2AsP3", "space_group": "C2", "property": "dielectric response", "method": {"name": "r²SCAN perturbation theory for the field, and r²SCAN+rVV10 finite displacements for the vibrations, at 0 K", "program": "dft", "known_error": "In our tests against measurements, in r²SCAN, electronic permittivities of main-group and closed-shell compounds were typically 4% too high (65 crystals), and static ones under 20 were 4% off (85, mostly measured at room temperature)."}, "notes": ["The indices and the reflectance, at normal incidence, hold well below the gap and above the vibrations, and the polarisability is by Clausius and Mossotti's relation. A single permittivity is a mean over directions, and the single index and the reflectance follow from the mean electronic permittivity. The principal indices are listed lowest first, and the birefringence is their spread.", "Tensors have x along a and y in the plane of a and b, and a Born tensor is that of the atom at its site's listed position, with a row for each direction of the field. An element's sites are numbered in the structure's order.", "The listed frequencies are harmonic, at Γ and transverse, with each degenerate set given once. Stability away from Γ wasn't calculated.", "The static permittivity is for a cell that keeps its shape, so it leaves out any part from a piezoelectric strain.", "The values leave out spin–orbit coupling.", "The remaining notes are on the crystal's structure and ground state.", "The gap in r²SCAN+rVV10 is typically 20 to 30% too narrow, by our tests."], "structure": {"cell": {"a": 12.981, "b": 5.911, "c": 5.949, "beta": 117.08}, "sites": [["Mg", "4c", 0.129, 0, 0.871], ["Sn", "4c", 0.1257, 0.4899, 0.3791], ["As", "2a", 0, 0.7481, 0], ["P", "2b", 0, 0.2456, 0.5], ["P", "4c", 0.2496, 0.2421, 0.2555]], "relaxed_in": "r²SCAN+rVV10", "starting_structure": "a calculated one from the Open Quantum Materials Database"}, "values": {"static_permittivity": 10.9, "electronic_permittivity": 8.45, "ionic_permittivity": 2.47, "refractive_index": 2.91, "principal_refractive_indices": [2.871, 2.874, 2.976], "birefringence": 0.104, "reflectance_below_the_gap": 0.238, "electronic_polarisability_Å3_per_formula_unit": 34.6, "static_permittivity_tensor": [[11.2, 0, 0.3], [0, 10.7, 0], [0.3, 0, 10.8]], "electronic_permittivity_tensor": [[8.73, 0, 0.24], [0, 8.26, 0], [0.24, 0, 8.37]], "born_charges_e": [{"site": "Mg", "mean": 1.87, "tensor": [[1.7, -0.15, -0.17], [0.17, 1.99, -0.31], [-0.18, 0.32, 1.92]]}, {"site": "Sn", "mean": 2.6, "tensor": [[2.75, 0.29, 0.18], [-0.29, 2.47, 0.6], [0.13, -0.55, 2.57]]}, {"site": "As", "mean": -1.97, "tensor": [[-2.02, 0, 0.17], [0, -1.86, 0], [0.04, 0, -2.02]]}, {"site": "P1", "mean": -2.34, "tensor": [[-2.45, 0, -0.02], [0, -2.2, 0], [0.16, 0, -2.36]]}, {"site": "P2", "mean": -2.32, "tensor": [[-2.22, 0.01, -0.09], [0.09, -2.43, 0.05], [-0.05, 0.01, -2.3]]}], "infrared_active_frequencies_cm-1": [81, 81, 105, 111, 120, 128, 209, 223, 235, 242, 247, 263, 312, 317, 323, 326, 332, 342, 345, 355, 362], "permittivity_that_each_adds": [0.01, 0.0, 0.09, 0.0, 0.09, 0.05, 0.02, 0.14, 0.0, 0.02, 0.01, 0.06, 0.17, 0.25, 0.14, 0.04, 0.44, 0.31, 0.28, 0.27, 0.08], "other_optical_frequencies_cm-1": [], "highest_polar_longitudinal_frequency_cm-1": 385}, "ground_state": {"method": "r²SCAN+rVV10", "program": "dft", "energy_above_hull_meV_per_atom": 2, "magnetic_order": "none"}, "notes_on_the_results": {"notes": ["Of the 2.47 that the ions add to the mean permittivity, 0.44 comes from the vibration at 332 cm⁻¹ (kinetic energy 77% P and 15% Sn), 0.31 from that at 342 cm⁻¹ (50% Mg and 49% P) and 0.28 from that at 345 cm⁻¹ (62% P and 32% Mg). The lowest vibration that adds 0.1 or more is at 223 cm⁻¹ (69% As and 26% Sn), and adds 0.14. The polar vibrations' mean frequency, weighted by what each adds and taken over inverse squares, is 273 cm⁻¹. That leaves out those under 111 cm⁻¹, which together add only 0.10.", "The lowest optical vibration's kinetic energy is 54% Sn, 19% As, 15% P and 13% Mg, and the highest one's 64% P and 34% Mg."]}, "run_times": {"this_property": ["r²SCAN+rVV10 finite-difference Γ-point phonons with their ground state (8 atoms, 75 k-points): 66 s on 16 vCPUs (AMD EPYC).", "r²SCAN DFPT permittivity and Born charges with their ground state (8 atoms, 75 k-points, 7×7×7 k-mesh for the density and further k-points of its own for the field's response): 63 s on 16 vCPUs (AMD EPYC).", "Together these used 34 vCPU-minutes."]}}